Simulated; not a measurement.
{"material": "amorphous HfAl₂O₅", "defect": "Sb in place of Hf", "method": "These results are calculated by density functional theory, in the hybrid HSE06 unless a key names another functional. The film is modelled by 6 periodic cells, with no surface, which were chosen from 8 for a low energy and a wide gap. First the learned potential PET-MAD-S 1.6 quenched them from the melt at about 70 K/ps, with springs to keep hot anions from pairing. r²SCAN then aged each by keeping whichever of over 100 local disturbances lowered it, and r²SCAN+rVV10 relaxed it to zero stress. Plain r²SCAN then relaxed its atoms once more. Each site is a random Hf atom of a cell. The film only relaxes about the defect, and isn't melted or annealed with it, so an impurity that was there during growth may be bonded otherwise. Our plane-wave PAW DFT code relaxed each charge at fixed volume and spin, first in r²SCAN (500 eV) from distorted starts and from the neighbouring charges' structures, and then in HSE06 (450 eV) from the best of those, at the k-point (¼, ¼, ¼), with Γ too for the band edges. Spin–orbit coupling and zero-point motion are left out. Charged cells have Kumagai and Oba's correction, and vertical levels that of Gake et al., both in our own code, with the film's dielectric constants from perturbation theory in r²SCAN, at Γ in one to three of its cells.", "known_error": "In our tests, mostly on vacancies, H and main-group guests in oxides and nitrides, a site's thermodynamic level in HSE06 moved by 0.05 eV in VASP at the same structures (root mean square), by 0.2 in a cell four times as large, and by 0.2 with 60% more starts, which moved a mean of six sites by 0.1. Most hardly moved, and a few by 1 eV or more. Those starts moved HSE06's vertical levels by 0.4 eV, and formation energies in both HSE06 and r²SCAN by 0.2, apart from two sites in Si₃N₄. Where we compared them, HSE06's gaps of such cells lay from about 1.5 eV under measured ones (SiO₂ and AlN) to about 1 over (Nb₂O₅), so whether a level near an edge is in a real film's gap isn't settled.", "check_against_measurements": "In HSE06, eleven vertical levels in amorphous oxides were 0.9 eV from measured absorption, photoemission and detrapping energies (root mean square), which misses our bar of 0.6, though an absorption also has the attraction that these leave out. The error in a change was 1.2 eV, against 2.1 for predicting none. HSE06's thermodynamic levels in two silicate glasses failed against redox potentials in melts: under 80% of pairs were in order, and changes were worse than predicting none. A melt compensates each charge and these cells don't, and the errors follow the defect's charge, by about 1 eV for each unit.", "definitions": "A level is the Fermi level at which two relaxed charges are equal in energy, whatever barrier lies between them. A vertical level keeps the atoms of its first charge, and has no attraction between electron and hole. Each method's edges are its own highest filled and lowest empty levels of the same cell with nothing added. They can be tail states, and they and the film's own traps can lie on the miscoordinated atoms that a fast quench leaves. U is the level at which a charge gains an electron less that at which it loses one. It is given only at sites where every carrier is on or beside the defect, and the spin on the Sb changes in both steps with no bond between anions made or broken, so its mean needn't be the difference of the mean levels. A carrier counts as spread if under about half of it lies in a sphere of 15 atoms' volume. So small a cell can't hold a shallow, hydrogen-like state. A state with no unpaired electron is spin-restricted. Each method has its own state of each charge, which is the lowest that it found, except that one with a spread carrier has to be 0.7 eV lower to count, and one with a carrier trapped elsewhere 0.5 eV. Charges that weren't tried can be lower, as the film itself can trap further carriers. A bond is any contact within 0.45 Å of the covalent radii's sum that no third atom bridges at over 80°. Formation energies have the Fermi level at the method's own valence edge, and exchange atoms with rhombohedral Sb and hcp Hf. They leave out what the glass itself gained, where undoing the defect shows a gain. If the Sb held all the change, its formal valence would be the charge plus 4. An atom's spin or share is that in its Voronoi cell.", "charges_tried": ["+1", "0", "−1"], "site": "6 of 6", "place_angstrom": [1.71, 1.91, 5.59], "bonds_of_the_Hf_that_was_there_in_r2scan": "O at 2.02, O at 2.09, O at 2.10, O at 2.19, O at 2.24, O at 2.27, O at 2.31, O at 2.84 Å", "the_host_cells_atoms_by_number_of_bonds_in_r2scan": {"Al": {"4": 12, "5": 16}, "Hf": {"5": 1, "6": 6, "7": 6, "8": 1}, "O": {"2": 1, "3": 59, "4": 10}}, "structure_before_relaxing_made_from_the_r2scan_host": {"lattice_angstrom": [[10.791, 0.1, -0.042], [0.098, 10.955, 0.252], [-0.041, 0.252, 10.757]], "positions_angstrom": {"Al1": [6.26, 1.24, 0.0], "Al2": [2.2, 8.17, 2.0], "Al3": [8.25, 2.68, 8.55], "Al4": [1.73, 4.39, 8.65], "Al5": [5.03, 7.85, 1.93], "Al6": [6.22, 3.87, 6.17], "Al7": [8.32, 8.06, 10.44], "Al8": [5.21, 2.36, 2.54], "Al9": [2.79, 6.66, 9.93], "Al10": [5.79, 10.55, 2.61], "Al11": [7.37, 8.32, 4.0], "Al12": [9.44, 3.88, 0.47], "Al13": [7.8, 1.38, 5.52], "Al14": [8.97, 5.98, 2.09], "Al15": [10.79, 7.15, 8.44], "Al16": [3.87, 10.4, 11.01], "Al17": [1.21, 5.73, 1.28], "Al18": [8.58, 11.52, 2.58], "Al19": [5.78, 8.23, 9.68], "Al20": [8.44, 5.61, 4.8], "Al21": [10.71, 4.69, 6.47], "Al22": [3.26, 4.06, 3.18], "Al23": [4.01, 8.1, 4.74], "Al24": [6.09, 8.08, 6.47], "Al25": [4.8, 5.66, 8.22], "Al26": [1.66, 9.48, 9.8], "Al27": [0.92, 7.46, 5.62], "Al28": [5.47, 5.59, 3.84], "Hf29": [10.23, 8.89, 2.64], "Hf30": [9.37, 9.44, 5.95], "Hf31": [7.17, 10.64, 8.34], "Hf32": [10.33, 0.57, 7.71], "Hf33": [10.05, 2.88, 3.55], "Hf34": [2.32, 0.38, 2.7], "Hf35": [3.43, 1.25, 8.37], "Hf36": [2.83, 5.14, 5.9], "Hf37": [5.97, 4.76, 0.58], "Hf38": [10.67, 1.09, 0.13], "Hf39": [4.91, 0.54, 5.57], "Hf40": [2.41, 3.09, 0.57], "Hf41": [7.77, 5.65, 8.47], "O42": [0.86, 5.72, 5.5], "O43": [2.72, 6.77, 0.94], "O44": [7.21, 1.45, 9.35], "O45": [5.57, 7.2, 4.8], "O46": [9.09, 5.53, 6.43], "O47": [10.81, 8.14, 6.98], "O48": [5.6, 0.9, 3.52], "O49": [2.68, 7.49, 5.71], "O50": [5.9, 4.79, 9.34], "O51": [7.29, 10.73, 6.12], "O52": [8.58, 4.13, 9.64], "O53": [1.34, 9.62, 2.91], "O54": [8.56, 1.6, 7.09], "O55": [5.67, 6.25, 2.12], "O56": [6.11, 2.66, 1.03], "O57": [10.48, 11.08, 5.95], "O58": [9.45, 4.78, 3.56], "O59": [13.15, 9.38, 0.61], "O60": [-0.23, 8.3, 4.61], "O61": [5.24, 0.49, 7.6], "O62": [3.12, 10.33, 9.27], "O63": [6.23, 6.52, 7.42], "O64": [3.43, 2.3, 2.33], "O65": [1.74, 5.21, 10.32], "O66": [4.63, 0.95, 10.21], "O67": [6.18, 8.89, 2.85], "O68": [10.48, 3.11, 5.49], "O69": [4.88, 9.38, 5.66], "O70": [2.99, 0.43, 4.6], "O71": [7.94, 4.74, 1.31], "O72": [0.72, 7.22, 2.28], "O73": [6.04, 8.93, 8.05], "O74": [3.65, 8.19, 3.02], "O75": [0.9, 1.64, 3.52], "O76": [6.84, 4.92, 4.86], "O77": [8.54, 1.55, 3.9], "O78": [2.66, 2.94, 9.29], "O79": [6.27, 2.23, 5.59], "O80": [9.27, 2.2, 1.54], "O81": [0.21, 5.32, 8.19], "O82": [8.55, 9.76, 3.69], "O83": [9.18, 7.19, 9.13], "O84": [7.08, 11.22, 1.61], "O85": [5.12, 3.91, 3.25], "O86": [10.29, 5.37, 1.04], "O87": [3.62, 1.88, 6.47], "O88": [7.38, 3.86, 7.48], "O89": [9.89, 10.69, 1.68], "O90": [5.02, 8.71, 0.38], "O91": [1.57, 3.71, 6.96], "O92": [3.66, 5.63, 4.08], "O93": [1.4, 7.78, 9.37], "O94": [8.26, 6.88, 3.54], "O95": [2.59, 3.49, 4.71], "O96": [9.1, 9.95, 7.92], "O97": [0.3, 10.55, 9.79], "O98": [7.71, 8.2, 5.74], "O99": [4.42, 7.06, 9.39], "O100": [9.05, 7.74, 1.29], "O101": [0.27, 3.23, 10.95], "O102": [1.8, 1.01, 0.75], "O103": [1.81, 4.34, 2.19], "O104": [6.94, 6.92, 10.24], "O105": [2.96, 5.63, 8.12], "O106": [7.37, 9.47, 10.03], "O107": [9.83, 1.94, 9.12], "O108": [1.49, 0.99, 7.46], "O109": [4.17, 10.64, 2.01], "O110": [4.07, 4.28, 0.65], "O111": [4.7, 4.6, 6.67], "Sb112": [1.71, 1.91, 5.59]}}, "gap_in_hse06_ev": 5.51, "gap_in_r2scan_ev": 4.44, "levels": [{"charges": "+1/0", "above_valence_edge_in_hse06_ev": 2.72, "below_conduction_edge_in_hse06_ev": 2.79, "above_valence_edge_in_r2scan_ev": 1.82}, {"charges": "0/−1", "above_valence_edge_in_hse06_ev": 2.12, "below_conduction_edge_in_hse06_ev": 3.39, "above_valence_edge_in_r2scan_ev": 1.37}, {"charges": "+1/−1", "above_valence_edge_in_hse06_ev": 2.42, "below_conduction_edge_in_hse06_ev": 3.09, "above_valence_edge_in_r2scan_ev": 1.59}], "vertical_levels": [{"from_charge": "+1", "to_charge": "0", "above_valence_edge_in_hse06_ev": 4.76, "below_conduction_edge_in_hse06_ev": 0.75}, {"from_charge": "0", "to_charge": "+1", "above_valence_edge_in_hse06_ev": 0.79, "below_conduction_edge_in_hse06_ev": 4.72}, {"from_charge": "0", "to_charge": "−1", "above_valence_edge_in_hse06_ev": 3.57, "below_conduction_edge_in_hse06_ev": 1.94}, {"from_charge": "−1", "to_charge": "0", "above_valence_edge_in_hse06_ev": 0.83, "below_conduction_edge_in_hse06_ev": 4.68}], "u_by_charge_in_hse06_ev": {"0": -0.6}, "states_in_hse06": [{"charge": "+1", "unpaired_electrons": 0, "lowest_of_the_charges_tried_at_fermi_levels": "below 2.42 eV", "formation_energy_in_r2scan_ev": 6.0, "correction_included_in_hse06_ev": 0.05, "bonds_of_the_added_Sb": "O at 1.92, O at 1.94, O at 1.95, O at 2.02, O at 2.04, O at 2.11 Å", "unpaired_electrons_tried_in_either_method": [0], "starts": {"HSE06": 1, "r²SCAN": 7}, "largest_force_ev_per_angstrom": 0.038, "relaxed_positions_of_atoms_that_moved_over_0.15_angstrom": {"Al13": [8.04, 1.18, 5.5], "Al17": [1.14, 5.78, 1.48], "Al18": [8.56, 11.78, 2.39], "Al22": [3.39, 4.15, 2.95], "Hf33": [10.05, 2.91, 3.71], "Hf39": [5.12, 0.5, 5.59], "O43": [2.59, 6.78, 1.01], "O54": [8.37, 1.46, 7.24], "O57": [9.88, 11.23, 5.83], "O60": [-0.13, 8.41, 4.66], "O65": [1.91, 5.15, 10.21], "O68": [10.11, 3.22, 5.61], "O70": [3.12, 0.52, 4.61], "O72": [0.67, 7.27, 2.42], "O75": [0.97, 1.68, 3.88], "O77": [8.5, 1.61, 3.76], "O79": [6.46, 2.13, 5.56], "O80": [9.28, 2.29, 1.42], "O82": [8.52, 9.58, 3.82], "O87": [3.78, 1.91, 6.52], "O91": [1.59, 3.62, 6.79], "O95": [2.75, 3.51, 4.59], "O97": [0.37, 10.69, 9.68], "O102": [1.7, 1.09, 0.86], "O105": [2.98, 5.56, 7.91], "O107": [9.89, 2.02, 9.0], "O108": [1.44, 0.9, 7.03], "O110": [4.03, 4.36, 1.03], "Sb112": [2.09, 1.98, 5.55]}}, {"charge": "0", "unpaired_electrons": 1, "carriers": "on or beside the defect", "formation_energy_in_r2scan_ev": 7.82, "bonds_of_the_added_Sb": "O at 1.96, O at 1.98, O at 2.06, O at 2.11, O at 2.18 Å", "atoms_with_most_spin": [{"atom": "Sb112", "spin": 0.38}, {"atom": "O108", "spin": 0.17, "from_the_added_atom_angstrom": 2.1, "bonds": "Sb at 2.06, Hf at 2.09, Hf at 2.27 Å"}], "unpaired_electrons_tried_in_either_method": [1], "starts": {"HSE06": 1, "r²SCAN": 11}, "largest_force_ev_per_angstrom": 0.021, "relaxed_positions_of_atoms_that_moved_over_0.15_angstrom": {"Al13": [8.02, 1.2, 5.51], "Al18": [8.54, 11.75, 2.39], "O54": [8.39, 1.47, 7.25], "O57": [9.93, 11.22, 5.87], "O68": [10.17, 3.21, 5.57], "O75": [0.8, 1.68, 3.25], "O79": [6.42, 2.15, 5.58], "O80": [9.22, 2.26, 1.39], "O82": [8.53, 9.57, 3.81], "Sb112": [1.93, 1.93, 5.68]}}, {"charge": "−1", "unpaired_electrons": 0, "carriers": "on or beside the defect", "lowest_of_the_charges_tried_at_fermi_levels": "above 2.42 eV", "formation_energy_in_r2scan_ev": 9.19, "correction_included_in_hse06_ev": 0.19, "bonds_of_the_added_Sb": "O at 1.98, O at 2.06, O at 2.19, O at 2.21, O at 2.36 Å", "unpaired_electrons_tried_in_either_method": [0, 2], "starts": {"HSE06": 1, "r²SCAN": 19}, "largest_force_ev_per_angstrom": 0.038, "relaxed_positions_of_atoms_that_moved_over_0.15_angstrom": {"Al11": [7.29, 8.2, 4.05], "Al13": [8.03, 1.21, 5.52], "Al18": [8.54, 11.78, 2.37], "O54": [8.42, 1.47, 7.26], "O57": [9.95, 11.22, 5.91], "O68": [10.07, 3.3, 5.55], "O70": [3.15, 0.39, 4.45], "O75": [0.74, 1.64, 2.96], "O79": [6.41, 2.14, 5.58], "O80": [9.19, 2.28, 1.36], "O82": [8.53, 9.55, 3.82], "O102": [1.92, 0.98, 0.57], "O108": [1.47, 0.87, 7.58]}}]}